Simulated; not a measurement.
{"formula": "NaTl2Br3", "space_group": "Immm", "property": "spin–orbit splittings at the band edges", "method": {"name": "r²SCAN with spin–orbit coupling", "program": "dft", "known_error": "In our tests on 11 semiconductors with no atom heavier than tellurium, r²SCAN's split-off energies were typically 5% under the measured ones (in Carrier and Wei, arXiv:cond-mat/0403409), while its gaps are usually too narrow, and its spin splittings have had only one test against measurement (Sakano et al., arXiv:1205.3005)."}, "notes": ["The bands, and so the gap, were made self-consistent with spin–orbit coupling, with no atom moved.", "The crystal has an inversion, which with time reversal keeps every level twofold, so no band's spins are split.", "Coordinates of k are in the reciprocal axes of the conventional cell.", "The remaining notes are on the crystal's structure and ground state.", "Without spin–orbit coupling, the gap in r²SCAN+rVV10 of a halide of Tl or Pb is typically about 10% too narrow.", "With spin–orbit coupling a gap in r²SCAN+rVV10 is usually too narrow, so it needn't be nearer the real one than the gap without."], "structure": {"cell": {"a": 4.333, "b": 6.415, "c": 13.996}, "sites": [["Na", "2a", 0, 0, 0], ["Tl", "4i", 0, 0, 0.3285], ["Br", "2d", 0.5, 0, 0.5], ["Br", "4j", 0.5, 0, 0.1423]], "relaxed_in": "r²SCAN+rVV10", "starting_structure": "a calculated one from the Alexandria database"}, "values": {"r²SCAN_gap_without_the_coupling_eV": 2.64, "r²SCAN_gap_with_the_coupling_eV": 2.39, "valence_top_at": "near k = (0, 0.54, 0)", "conduction_bottom_at": "zone-boundary point k = (0.5, 0.5, 0)", "valence_spin_splitting_meV": 0, "valence_spin_splitting_coefficient_α_eV_Å": 0, "conduction_spin_splitting_meV": 0, "conduction_spin_splitting_coefficient_α_eV_Å": 0}, "ground_state": {"method": "r²SCAN+rVV10", "program": "dft", "energy_above_hull_meV_per_atom": 37, "magnetic_order": "none"}, "notes_on_the_results": {"notes": ["Without the coupling, neither edge is a threefold level that lies clear of the other bands, so no split-off energy is given."]}, "run_times": {"this_property": ["r²SCAN single point, 2 runs (6 atoms): 5 s (48 k-points) and 13 s (192 k-points) on 4 vCPUs (Intel Xeon).", "r²SCAN single point with band energies, 2 runs (6 atoms, 48 k-points): 6 s (bands at 35 k-points) and 10 s (bands at 78 k-points) on 4 vCPUs (Intel Xeon).", "r²SCAN+SOC single point with band energies (6 atoms, 48 k-points, with a search for the band edges over many further k-points): 9 s on 16 vCPUs (Intel Xeon).", "Together these used 4.7 vCPU-minutes."]}}